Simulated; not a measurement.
{"formula": "CaNiSn4", "space_group": "Cmcm", "property": "Bader charges", "method": {"name": "r²SCAN, with Bader's analysis of the density", "program": "our DFT code", "known_error": "In our tests on over 100 crystals, our DFT code's and VASP's mean charges of an element differed by 0.01 e in the median, and by about 0.3 e at most, in perchlorates, where our DFT code's match a calculation with all the electrons."}, "notes": ["Sites are numbered by element in the order of the structure's list, and are given only where an element's atoms differ by 0.05 e or more.", "A Bader charge is not an oxidation state: in a salt it's usually smaller, and in an alloy it also counts how the atoms share the space.", "Our own script averages the atoms' charges, and gives any maximum of the density on a bond between two like atoms of a non-metal or metalloid to those atoms.", "Electrons between the atoms, as in an electride, count as an atom's unless the density has a maximum there.", "The values leave out spin–orbit coupling.", "The remaining notes are on the crystal's structure and ground state.", "r²SCAN puts grey tin, the reference for Sn, about 0.1 eV per atom too far below white tin, the metal (against the real difference in Mehl et al., arXiv:2010.07168). So a metal's formation energy can be about 0.1 eV too high for each Sn atom, as our fit to measured intermetallics also finds, with a wide scatter. That changes its energy above the hull only where elemental Sn is a competing phase."], "caution": "The crystal's structure or ground state is in some doubt; see the notes after the results.", "structure": {"cell": {"a": 4.224, "b": 21.64, "c": 6.29}, "sites": [["Ca", "4c", 0, 0.3999, 0.25], ["Ni", "4c", 0, 0.6952, 0.25], ["Sn", "4a", 0, 0, 0], ["Sn", "4c", 0, 0.5765, 0.25], ["Sn", "8f", 0, 0.1983, -0.0026]], "relaxed_in": "r²SCAN", "starting_structure": "a calculated one from the Alexandria database"}, "values": {"mean_charges_e": {"Ca": 1.35, "Ni": -0.51, "Sn": -0.21}, "charges_of_unlike_sites_e": {"Sn1": -0.49, "Sn2": -0.24, "Sn3": -0.06}, "mean_basin_volumes_Å3": {"Ca": 14.9, "Ni": 15.9, "Sn": 28.2}}, "ground_state": {"method": "r²SCAN", "program": "our DFT code", "energy_above_hull_meV_per_atom": 62, "magnetic_order": "none"}, "notes_on_the_results": {"notes": ["The remaining notes are on the crystal's structure and ground state.", "The crystal's relaxation moved far from the starting structure."]}, "run_times": {"this_property": ["Our DFT code, r²SCAN single point with Bader charges (12 atoms, 360 k-points): 24 s on 16 vCPUs (Intel Xeon)."]}}